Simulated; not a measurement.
{"formula": "C10H7Br3N2O", "space_group": "P-1", "property": "effective masses", "method": {"name": "r²SCAN+rVV10 without spin–orbit coupling or phonons, as the bare bands' conductivity masses, averaged over each edge's carriers at 300 K", "program": "The DFT code and BoltzTraP2 26.3.1"}, "notes": ["A carrier's mass is the harmonic mean over directions.", "The distance to the next band is the least at one k-point, among the states within 0.1 eV of the edge.", "A density-of-states mass gives the effective density of states at 300 K, and can lie under the conductivity mass where a band isn't parabolic.", "Coordinates of k are in the reciprocal axes of the conventional cell.", "The remaining notes are on the crystal's structure and ground state.", "In a crystal of molecules, the gap in r²SCAN+rVV10 was typically 35 to 45% narrower than by G₀W₀ in our tests."], "structure": {"cell": {"a": 7.439, "b": 7.77, "c": 10.699, "alpha": 86.23, "beta": 88.37, "gamma": 65.81}, "sites": [["C", "2i", 0.0366, 0.1519, 0.3141], ["C", "2i", 0.1092, 0.9125, 0.7145], ["C", "2i", 0.1145, 0.0084, 0.8273], ["C", "2i", 0.1199, 0.7284, 0.5042], ["C", "2i", 0.1327, 0.6311, 0.395], ["C", "2i", 0.2059, 0.1223, 0.2281], ["C", "2i", 0.2709, 0.7894, 0.525], ["C", "2i", 0.2876, 0.597, 0.3132], ["C", "2i", 0.4293, 0.7568, 0.4426], ["C", "2i", 0.4343, 0.6606, 0.3383], ["H", "2i", 0.0199, 0.9497, 0.1177], ["H", "2i", 0.0189, 0.5822, 0.3785], ["H", "2i", 0.1556, 0.1261, 0.8057], ["H", "2i", 0.2621, -0.0101, 0.182], ["H", "2i", 0.2978, 0.5215, 0.2297], ["H", "2i", 0.3232, 0.1415, 0.275], ["H", "2i", 0.4601, 0.1916, 0.5385], ["O", "2i", 0.3878, 0.949, 0.6512], ["N", "2i", 0.034, 0.2392, 0.4163], ["N", "2i", 0.2587, 0.8871, 0.6317], ["Br", "2i", 0.1219, 0.3172, 0.0881], ["Br", "2i", 0.3287, 0.836, 0.9411], ["Br", "2i", 0.3548, 0.3902, 0.7768]], "relaxed_in": "r²SCAN+rVV10", "starting_structure": "a measured one from the Crystallography Open Database"}, "values": {"electron_mass_mₑ": 4.6, "electron_masses_by_direction_mₑ": {"at 13° from [11−1]": 2.8, "at 21° from [1−10]": 4.8, "at 12° from [011]": 12}, "electron_density_of_states_mass_mₑ": 4.0, "effective_density_of_conduction_states_at_300_K_per_cm3": 2e+20, "conduction_bottom_at": "zone-boundary point k = (0, 0.5, 0.5)", "distance_to_the_next_conduction_band_eV": 0.16, "hole_mass_mₑ": 8.8, "hole_masses_by_direction_mₑ": {"at 25° from a": 5.1, "at 13° from [011]": 11, "at 22° from the normal to the ac plane": 20}, "hole_density_of_states_mass_mₑ": 9.7, "effective_density_of_valence_states_at_300_K_per_cm3": 7.5e+20, "valence_top_at": "zone-boundary point k = (0, 0.5, 0)", "distance_to_the_next_valence_band_eV": 0.05}, "ground_state": {"method": "r²SCAN+rVV10", "program": "dft", "energy_above_hull_meV_per_atom": 363, "magnetic_order": "none"}, "notes_on_the_results": {"on_the_method": {"known_error": "We have no test on crystals of molecules or on bands as narrow as its electrons' and holes', whose masses depend strongly on the functional, and whose real carriers often hop as small polarons."}}, "run_times": {"this_property": ["r²SCAN+rVV10 single point with band energies, 5 runs (46 atoms, 18 k-points): from 22 s (bands at 51 k-points) to 57 s (bands at 320 k-points) on 16 vCPUs, summing to 3.0 min.", "BoltzTraP2, band interpolation and Boltzmann transport (46 atoms, 5 bands, 339 irreducible k-points): 5 s on 4 vCPUs (AMD EPYC).", "Together these used 49 vCPU-minutes."]}}